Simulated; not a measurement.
{"formula": "CaTbCuSe3", "space_group": "Cmcm", "property": "refractive index and optical absorption", "method": {"name": "r²SCAN by independent particles, moved to HSE06's gap, without excitons, local fields, phonons or spin–orbit coupling", "program": "our DFT code", "known_error": "We have no test with 4f electrons held in the core, and in our tests on 54 other crystals with direct gaps over 1.2 eV, it missed the refractive index measured below the gap by 3% on average."}, "notes": ["The 4f electrons of Tb are held in the core, so every transition from or to them is missing, and the real crystal can absorb light below these onsets.", "The onsets share the error of HSE06's gap. In our tests on 80 compounds of Cu or Ag, HSE06 missed the measured gap by 0.35 eV on average, and was usually too narrow.", "Coordinates of k are in the reciprocal axes of the conventional cell.", "The remaining notes are on the crystal's structure and ground state.", "Tb is calculated as trivalent, with its 4f electrons held in the core, so their moment and levels are left out. Its PAW file is pslibrary's, regenerated with an added f projector that was set by agreement with VASP.", "r²SCAN puts Cu's and Ag's filled d levels too high, so such a compound's gap is typically 0.6 to 1.1 eV too narrow, and can close."], "caution": "Some of these results are doubtful; see the notes after them.", "structure": {"cell": {"a": 3.997, "b": 13.182, "c": 10.644}, "sites": [["Ca", "4c", 0, 0.2434, 0.25], ["Tb", "4a", 0, 0, 0], ["Cu", "4c", 0, 0.5243, 0.25], ["Se", "4c", 0, 0.9125, 0.25], ["Se", "8f", 0, 0.3577, 0.5742]], "relaxed_in": "r²SCAN", "starting_structure": "a calculated one from the Alexandria database"}, "values": {"refractive_index_at_long_wavelengths": 2.63, "electronic_permittivity": 6.89, "refractive_index_at_589_nm": 2.87, "refractive_index_at_589_nm_by_polarisation": {"along a": 2.91, "along b": 2.83, "along c": 2.87}, "birefringence_at_long_wavelengths": 0.059, "birefringence_at_589_nm": 0.075, "abbe_number": null, "onset_of_direct_absorption_at_1_per_μm_eV": 2.43, "onset_above_band_gap_eV": 0.66, "onset_of_direct_absorption_at_10_per_μm_eV": 3.45, "direct_absorption_at_589_nm_per_μm": 0.18, "efficiency_of_an_ideal_solar_cell_0.5_μm_thick_by_direct_absorption_percent": 11.6}, "ground_state": {"method": "r²SCAN", "program": "our DFT code", "energy_above_hull_meV_per_atom": 0, "magnetic_order_without_4f_moments": "none"}, "notes_on_the_results": {"notes": ["Every transition is moved up by 0.58 eV, which makes the least direct gap 2.07 eV, as in HSE06. The band gap in HSE06 is 1.77 eV, and without phonons nothing is absorbed between the two.", "The transition across r²SCAN's least direct gap, at the zone-boundary point k = (0, 1, 0), is forbidden or nearly so: its Kane energy 2|p|²/m is under 0.01 eV. The first transition at that point whose mean Kane energy is 1 eV or more lies 1.47 eV higher.", "Direct absorption that is under 1 per μm, but can still matter in a thick piece, begins at the least direct gap of 2.07 eV.", "Some polarisation reaches 1 per μm at 2.24 eV, and at 2.73 eV all of them do, a spread of 0.49 eV. By axis, it is first reached at 2.24 eV along a, 2.42 eV along b and 2.73 eV along c.", "Up to 9 eV, the mean ε₂, smoothed by 0.1 eV, has peaks of 11 at 4.0 eV, 8.1 at 6.0 eV and 8.1 at 7.3 eV.", "Light of 589 nm lies above the direct gap, so the index there is the real part of a complex one, which we haven't tested and which can change fast with the wavelength. The mean index rises by 0.2258 from 656 to 486 nm, for an Abbe number of 8.3, which doesn't count, since the crystal absorbs at or near those wavelengths.", "Sunlight (AM1.5G) offers 20.4 mA/cm² above the band gap of 1.77 eV, of which a film 500 nm thick on a mirror, with no reflection at its front, absorbs 8.7 by direct transitions. With only the radiative loss of a perfect absorber with that gap, a film's efficiency would be 11.6%."]}, "run_times": {"this_property": ["Our DFT code, HSE06 single point with band energies (12 atoms, 81 k-points, bands at 4 k-points): 5.2 min on 16 vCPUs (Intel Xeon).", "Our DFT code, r²SCAN single point with independent-particle optics (12 atoms, 80 k-points, 40-point k-mesh for the optics, 161 bands, k·p interpolation between the k-points): 2.5 min on 4 vCPUs (Intel Xeon).", "Our DFT code, r²SCAN single point with independent-particle optics (12 atoms, 80 k-points, 1 k-point for the optics, 38 empty bands): 45 s on 4 vCPUs (Intel Xeon).", "Together these used 96 vCPU-minutes."]}}